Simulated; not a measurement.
{"formula": "PtN2Se2", "space_group": "C2/m", "property": "Bader charges", "method": {"name": "r²SCAN+rVV10, with Bader's analysis of the density", "program": "our DFT code", "known_error": "In our tests on over 100 crystals, our DFT code's and VASP's mean charges of an element differed by 0.01 e in the median, and by about 0.3 e at most, in perchlorates, where our DFT code's match a calculation with all the electrons."}, "notes": ["A Bader charge is not an oxidation state: in a salt it's usually smaller, and in an alloy it also counts how the atoms share the space.", "Our own script averages the atoms' charges, and gives any maximum of the density on a bond between two like atoms of a non-metal or metalloid to those atoms.", "The values leave out spin–orbit coupling.", "The remaining notes are on the crystal's structure and ground state.", "The gap in r²SCAN+rVV10 is typically 20 to 30% too narrow, by our tests.", "With spin–orbit coupling a gap in r²SCAN+rVV10 is usually too narrow, so it needn't be nearer the real one than the gap without."], "structure": {"cell": {"a": 6.392, "b": 3.684, "c": 9.407, "beta": 97.41}, "sites": [["Pt", "2a", 0, 0, 0], ["N", "4i", 0.0497, 0, 0.4568], ["Se", "4i", 0.36, 0, 0.1417]], "relaxed_in": "r²SCAN+rVV10", "starting_structure": "a calculated one from the Alexandria database"}, "values": {"mean_charges_e": {"Pt": 0.19, "N": -0.01, "Se": -0.08}, "mean_basin_volumes_Å3": {"Pt": 17.6, "N": 18.6, "Se": 27.2}}, "ground_state": {"method": "r²SCAN+rVV10", "program": "our DFT code", "energy_above_hull_meV_per_atom": 23, "magnetic_order": "none"}, "run_times": {"this_property": ["Our DFT code, r²SCAN+rVV10 single point with Bader charges (5 atoms, 363 k-points): 15 s on 4 vCPUs (AMD EPYC)."]}}